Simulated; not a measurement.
{"formula": "SeS2", "space_group": "C2", "property": "effective masses", "method": {"name": "r²SCAN+rVV10 without spin–orbit coupling or phonons, as the bare bands' conductivity masses, averaged over each edge's carriers at 300 K", "program": "The DFT code and BoltzTraP2 26.3.1", "known_error": "In our tests against HSE06 with spin–orbit coupling, r²SCAN's mean masses were 8% off for the electrons of 12 semiconductors and 13% off for the holes of nine, which were mostly too light."}, "notes": ["A carrier's mass is the harmonic mean over directions.", "The distance to the next band is the least at one k-point, among the states within 0.1 eV of the edge.", "Coordinates of k are in the reciprocal axes of the conventional cell.", "The remaining notes are on the crystal's structure and ground state.", "The gap in r²SCAN+rVV10 is typically 20 to 30% too narrow, by our tests."], "values": {"electron_mass_mₑ": 1.1, "electron_masses_by_direction_mₑ": {"along b": 0.77, "along c": 1.0, "along a": 2.0}, "electron_density_of_states_mass_mₑ": 1.2, "effective_density_of_conduction_states_at_300_K_per_cm3": 3.4e+19, "conduction_bottom_at": "zone-boundary point k = (0, 0, 0.5)", "distance_to_the_next_conduction_band_eV": 0.02, "hole_mass_mₑ": 0.64, "hole_masses_by_direction_mₑ": {"at 16° from the normal to the ab plane": 0.43, "along b": 0.61, "at 16° from a": 1.5}, "hole_density_of_states_mass_mₑ": 1.6, "effective_density_of_valence_states_at_300_K_per_cm3": 5.2e+19, "valence_top_at": "zone-boundary point k = (0.5, 0.5, −0.5)", "distance_to_the_next_valence_band_eV": 0.95}, "structure": {"cell": {"a": 7.698, "b": 4.287, "c": 4.612, "beta": 90.78}, "sites": [["Se", "2a", 0, 0, 0], ["S", "4c", 0.0955, 0.3271, 0.3458]], "relaxed_in": "r²SCAN+rVV10", "starting_structure": "a calculated one from the Alexandria database"}, "ground_state": {"method": "r²SCAN+rVV10", "program": "dft", "energy_above_hull_meV_per_atom": 49, "magnetic_order": "none"}, "run_times": {"this_property": ["r²SCAN+rVV10 single point with band energies, 5 runs (3 atoms, 120 k-points): from 8 s (bands at 186 k-points) to 17 s (bands at 320 k-points) on 4 vCPUs, summing to 59 s.", "BoltzTraP2, band interpolation and Boltzmann transport (3 atoms, 3 bands, 692 irreducible k-points): 16 s on 4 vCPUs (AMD EPYC).", "Together these used 5.0 vCPU-minutes."]}}